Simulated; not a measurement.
{"formula": "Sr3Al2O6", "space_group": "I4/mmm", "property": "spin–orbit splittings at the band edges", "method": {"name": "r²SCAN with spin–orbit coupling", "program": "dft", "known_error": "In our tests on 11 semiconductors with no atom heavier than tellurium, r²SCAN's split-off energies were typically 5% under the measured ones (in Carrier and Wei, arXiv:cond-mat/0403409), while its gaps are usually too narrow, and its spin splittings have had only one test against measurement (Sakano et al., arXiv:1205.3005)."}, "notes": ["The bands, and so the gap, were made self-consistent with spin–orbit coupling, with no atom moved.", "The crystal has an inversion, which with time reversal keeps every level twofold, so no band's spins are split.", "Coordinates of k are in the reciprocal axes of the conventional cell.", "The remaining notes are on the crystal's structure and ground state.", "The gap in r²SCAN is typically 20 to 30% too narrow, by our tests."], "structure": {"cell": {"a": 3.75, "c": 20.174}, "sites": [["Sr", "2a", 0, 0, 0], ["Sr", "4e", 0, 0, 0.1826], ["Al", "4e", 0, 0, 0.396], ["O", "4e", 0, 0, 0.307], ["O", "8g", 0, 0.5, 0.0858]], "relaxed_in": "r²SCAN", "starting_structure": "a calculated one from the Alexandria database"}, "values": {"r²SCAN_gap_without_the_coupling_eV": 2.64, "r²SCAN_gap_with_the_coupling_eV": 2.64, "valence_top_at": "zone-boundary point k = (0.5, 0.5, 0.5)", "conduction_bottom_at": "Γ", "valence_spin_splitting_meV": 0, "valence_spin_splitting_coefficient_α_eV_Å": 0, "conduction_spin_splitting_meV": 0, "conduction_spin_splitting_coefficient_α_eV_Å": 0}, "measured": ["Measured on Sr3Al2O6 (Pa-3): band gap 6.3 eV."], "ground_state": {"method": "r²SCAN", "program": "dft", "energy_above_hull_meV_per_atom": 42, "magnetic_order": "none"}, "notes_on_the_results": {"notes": ["Without the coupling, neither edge is a threefold level that lies clear of the other bands, so no split-off energy is given."]}, "run_times": {"this_property": ["r²SCAN+SOC single point with band energies (11 atoms, 72 k-points, with a search for the band edges over many further k-points): 26 s on 16 vCPUs (AMD EPYC)."]}}